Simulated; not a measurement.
{"formula": "Ti4SiB", "space_group": "P4/mcc", "property": "optical response and colour of a metal", "method": {"name": "r²SCAN", "program": "dft", "known_error": "In our tests on 21 metals, its reflectance near 633 nm missed the measured one by 4 percentage points in the median, but by 19 to 28 in copper, TiN and AuAl₂, and in an earlier test by 38 in VN."}, "notes": ["The spectrum is that of independent particles, without local fields or spin–orbit coupling. The free electrons' damping isn't calculated, but taken as 0.1 eV. The transitions between bands are smeared by 0.1 eV, and their lifetimes, which would smooth peaks and dips, are left out.", "A reflectance is a flat surface's at normal incidence, and the colour is that of its mirror reflection in daylight. They and ε are means over polarisations. The film is free-standing and has that mean ε, and the sunlight is AM1.5G. The sphere is far smaller than the wavelength, and a value for a range is a mean over photon energy.", "The lowest plasmon is taken as the first energy at which ε₁ rises through zero with an ε₂ under 2, or under 5 if that zero is sharp. The strongest peak of energy loss can lie far higher. Over 8 eV ε₁ often grazes zero, so the plasmon can be many eV wide, and another zero could have counted. Its energy hasn't been tested against measurement."], "values": {"unscreened_plasma_energy_of_free_electrons_eV": 3.48, "least_unscreened_plasma_energy_over_polarisations_eV": 2.86, "polarisation_of_plasmon_and_onset": "along c", "lowest_plasmon_eV": 18.57, "interband_onset_eV": null, "reflectance_percent": {"450 nm": 49, "550 nm": 50, "633 nm": 48, "650 nm": 48}, "permittivity_at_633_nm": {"ε1": 5.6, "ε2": 18}, "interband_ε2": {"0.5 eV": 57, "0.75 eV": 39, "1 eV": 30, "1.25 eV": 24, "1.5 eV": 17, "2 eV": 18, "3 eV": 15, "5 eV": 9.5}, "colour_CIELAB": {"L*": 76, "a*": -2, "b*": 1, "C*": 2}, "sunlight_absorbed_by_an_opaque_piece_percent": 45, "daylight_through_a_10_nm_film_percent": 24, "width_of_hyperbolic_range_eV": 0.0, "absorption_of_a_small_sphere_in_water_um2_per_um3": {"400 to 700 nm": 14, "700 to 1350 nm": 6.4}, "mean_interband_ε2_from_800_to_2500_nm": 31}, "structure": {"cell": {"a": 5.907, "c": 4.829}, "sites": [["Ti", "8m", 0.1749, 0.3555, 0], ["Si", "2a", 0, 0, 0.25], ["B", "2c", 0.5, 0.5, 0.25]], "relaxed_in": "r²SCAN", "starting_structure": "a calculated one from the Alexandria database"}, "ground_state": {"method": "r²SCAN", "program": "dft", "energy_above_hull_meV_per_atom": 104, "magnetic_order": "none"}, "notes_on_the_results": {"notes": ["The free electrons' plasma energy is 3.48 eV (2.9 across c and 4.5 along c). The plasmon is given for light polarised along c, where the crystal conducts best. That polarisation's ε₁ first rises through zero at 1.74 eV, but with an ε₂ of 16 that is too damped to count as a plasmon. The lowest zero that is sharp, or has little loss, is the plasmon at 18.57 eV.", "For light polarised along c, the ε₂ of the transitions between bands is already over 1 at 0.3 eV, the lowest energy that is looked at, so no onset is given. A clear window, in which it stays under 1 just above the plasmon, is looked for only where the plasmon lies under 5 eV.", "At 633 nm, depending on the polarisation, it reflects 47% across c and 49% along c, a contrast of 2 points.", "The absorption of a small sphere of it in water has no strong, clear peak between 0.5 and 5 eV, but rises to 49 μm² per μm³ by 5 eV. The sphere's plasmon needs ε₁ near −3.5 and a small ε₂.", "From 4.17 eV to 5.75 eV, ε₁ is negative for one polarisation and positive for another, and that is the widest of several such stretches. But to count as hyperbolic it has to be larger in size than ε₂ in both, and no such range is 0.05 eV wide. Within that stretch it comes nearest at 5.04 eV, where ε is 1.6 + 10i across c and −2.0 + 7.9i along c."]}, "run_times": {"this_property": ["r²SCAN single point with independent-particle optics (12 atoms, 360 k-points, 180-point k-mesh for the optics, 149 bands, k·p interpolation between the k-points): 2.1 min on 4 vCPUs (Intel Xeon)."]}}